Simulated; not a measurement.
{"formula": "V2O5", "space_group": "C2/m", "property": "point defect", "of": {"defect": "S on O's site", "site": ["O", "4i", 0.1467, 0, 0.4811]}, "method": {"name": "r²SCAN+rVV10 supercell at one k-point, searched from several starting structures in PBEsol, relaxed in VASP, given its energies by single points in our DFT code, corrected for its size, and set against HSE06's band edges", "program": "VASP 6.6.1 for the supercells' structures, with our DFT code for their energies, our DFT code for the band edges and the permittivity, and pydefect 0.10.1 for the correction", "known_error": "This sort of defect wasn't checked systematically, but donors' levels deeper than 0.1 eV were 0.4 eV from measured ones on average, and anion vacancies' 0.6 eV; formation energies were 0.5 eV off for Schottky and Frenkel pairs, nearly all in halides, and a like calculation of neutral oxygen vacancies was 0.8 eV off. All those tests but the oxygen vacancies' had VASP's energies for the supercells, and not our DFT code's. The cells weren't relaxed again in our DFT code, which would usually change the energies only slightly. A capture's relaxation and emission peak are more sensitive to that."}, "notes": ["Charges from +4 to −2 were calculated, in a supercell of 70 atoms whose images lie 10.4 Å apart. There, at one mean-value k-point, away from Γ, VASP relaxed 23 defect structures with PBEsol, and then, with r²SCAN+rVV10, the best at each charge that the defect held. A relaxation stops, often at its first step in the second functional, once it is predicted to gain under 4 meV more in the first or 8 meV in the second, and that gain is counted. One that runs out of steps may have up to 50 meV left. The size correction (after Kumagai and Oba) uses a static permittivity of 5 to 25 by axis. Of three sites it is on the one that is lowest at a charge of 0, by 0.72 and 0.86 eV in PBEsol. Its other charges were started only there, and on another site its levels may differ.", "The remaining notes are on the crystal's structure and ground state.", "The gap in r²SCAN+rVV10 is typically 20 to 30% too narrow, by our tests."], "caution": "Some of these results are doubtful; see the notes after them.", "structure": {"cell": {"a": 11.509, "b": 3.539, "c": 4.241, "beta": 90.38}, "sites": [["V", "4i", 0.1483, 0, 0.1091], ["O", "2a", 0, 0, 0], ["O", "4i", 0.1467, 0, 0.4811], ["O", "4i", 0.3186, 0, 0.9988]], "relaxed_in": "r²SCAN+rVV10", "starting_structure": "a calculated one from the Materials Project"}, "values": {"host_band_gap_eV": 3.14, "stable_charges": [4, 2, 0], "further_charges_may_be_stable": true, "transition_levels": [{"charges": "+4/+2", "above_valence_band_eV": null, "below_conduction_band_eV": null}, {"charges": "+2/0", "above_valence_band_eV": 2.34, "below_conduction_band_eV": 0.8}], "formation_energy_with_fermi_level_at_valence_band_top_eV": {"+4": null, "+3": -2.19, "+2": -0.22, "+1": 2.75, "0": 4.45}, "formation_energy_with_fermi_level_in_mid_gap_eV": null, "growth_for_these_energies": {"chemical_potentials_from_elements_at_0_K_eV": {"S": -2.41, "O": -1.07}, "in_equilibrium_with": ["solid V₃O₇ from the Materials Project", "solid VO(SO₄) from the Materials Project"]}}, "ground_state": {"method": "r²SCAN+rVV10", "program": "our DFT code", "energy_above_hull_meV_per_atom": 15, "magnetic_order": "none"}, "notes_on_the_results": {"notes": ["Aligned by the mean electrostatic potential, HSE06's valence-band top lies 0.67 eV below r²SCAN+rVV10's, and its conduction-band bottom 0.59 eV above r²SCAN+rVV10's, whose gap is 1.87 eV with the supercell's settings. Unless it is said below, a deep level stays put while those edges move, so its depth changes by that edge's shift.", "The formation energies and levels are from single points in our DFT code with r²SCAN+rVV10, at the same k-point, on the structures that VASP relaxed: the perfect cell's and the defect's at charges of +4, +3, +2, +1 and 0, and also as the trapped hole distorts it. The elements' energies are our DFT code's too, as the chemical potentials are. The structures, the spins, the orbitals that decide which states count and the relaxation that follows a capture are VASP's. So are r²SCAN's own gap and band edges above, and the energy by which the perfect crystal traps a carrier, which therefore compares only roughly with the energies here.", "The level (+2/0) takes more than one electron at once (negative U), and there the charge +1 lies 0.63 eV higher.", "At a charge of 0, it has 1 V at 1.99 Å, where O had 1 V at 1.58 Å. At a charge of +2, it has 1 O at 1.60 Å, where O had 1 V at 1.58 Å (of which 1 V is now 2.29 Å away), and lies 0.6 Å off the site, and one O atom has moved 0.8 Å towards the defect's site. At a charge of +4, it has 2 O at 1.55 to 1.63 Å, where O had 1 V at 1.58 Å (of which 1 V is now 3.09 Å away), and lies 1.8 Å off the site, and one V atom has moved 1.1 Å away from the defect's site.", "By these energies the crystal can't form from O₂ at 1000 K and 1 bar (−1.10 eV for O), so the growth that needs the least of that gas is taken, whether or not it is the best.", "With the Fermi level near enough to the valence-band top its energy is below zero, so it would form until it had pushed the Fermi level back.", "No charge more positive than +4 was calculated, though it may reach one, so a level may be missing, and the formation energy too high. An electron that might trap itself beside it wasn't sought. Only the nearest neighbours are listed, so longer bonds may be left out. In such a compound of V, HSE06's gap may be too wide as well as too narrow, and the levels' depths err with it. The edges' error also passes into the formation energies of charged states, and of those with a shallow or localised carrier.", "At one or more charges, the potentials at the distant atoms, on which the correction for the supercell's size is aligned, disagree among themselves. So that correction is unusually uncertain there, and the values that it's likeliest to spoil aren't given.", "With two or more holes, this defect may have a lower structure than the search found, since the atoms around it can then bond or move in more ways than were tried. So the values that this is likeliest to change aren't given, and the others are for the structures that were found.", "The remaining notes are on the crystal's structure and ground state.", "The crystal's relaxation began in space group P-1 with 14 atoms in the primitive cell, and ended within 0.03 Å of the higher symmetry of space group C2/m.", "The crystal lies 15 meV per atom above another structure of this formula, one from our own calculations in space group P4/n."]}, "run_times": {"this_property": ["Our DFT code, r²SCAN single point, 2 runs (7 atoms): 4 s (120 k-points) and 8 s (480 k-points) on 4 vCPUs (AMD EPYC).", "Our DFT code, r²SCAN single point with band energies, 3 runs (7 atoms): from 4 s (192 k-points, bands at 4 k-points) to 7 s (120 k-points, bands at 165 k-points) on 4 vCPUs, summing to 16 s.", "Our DFT code, HSE06 single point with band energies (7 atoms, 120 k-points, bands at 3 k-points): 30 s on 16 vCPUs (AMD EPYC).", "Our DFT code, r²SCAN DFPT Γ-point phonons, permittivity and Born charges with their ground state (7 atoms, 200 k-points, further k-points of its own for the field's response): 40 s on 4 vCPUs (Intel Xeon 6975P-C).", "pydefect, finite-size charge corrections, 31 runs: 1 to 4 s each on 4 vCPUs (AMD EPYC), summing to 78 s.", "Our DFT code, r²SCAN+rVV10 single point, 7 runs (70 atoms, 1 k-point): from 17 s to 61 s (spin-polarised, charged cell) on 4 vCPUs (Intel Xeon), summing to 5.0 min.", "Our DFT code, r²SCAN+rVV10 single point with band energies, 2 runs (7 atoms, 192 k-points): 4 s (bands at 4 k-points) and 12 s (bands at 20 k-points) on 4 vCPUs (Intel Xeon).", "Its runs, timed or not, include those on the perfect crystal, and any on an element, but not those behind its hull of competing phases."]}}